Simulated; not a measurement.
{"formula": "La2Rh3CuSn4", "space_group": "P-4m2", "property": "band gap", "method": {"name": "HSE06, without phonons or spin–orbit coupling", "program": "dft", "known_error": "In our tests HSE06 closed several narrow gaps, of up to 0.3 eV, and an optical one of 0.75 eV. A zero can also be false where the real crystal has a lower symmetry."}, "values": {"band_gap_eV": 0.0, "band_gap_with_spin_orbit_eV": null}, "structure": {"cell": {"a": 4.593, "c": 10.378}, "sites": [["La", "2g", 0, 0.5, 0.2429], ["Rh", "1a", 0, 0, 0], ["Rh", "2g", 0, 0.5, 0.6271], ["Cu", "1b", 0.5, 0.5, 0], ["Sn", "1c", 0.5, 0.5, 0.5], ["Sn", "1d", 0, 0, 0.5], ["Sn", "2g", 0, 0.5, 0.8755]], "relaxed_in": "r²SCAN", "starting_structure": "a calculated one from the Alexandria database"}, "ground_state": {"method": "r²SCAN", "program": "dft", "energy_above_hull_meV_per_atom": 27, "band_gap_eV": 0.0, "band_gap_with_spin_orbit_eV": 0.0, "magnetic_order": "none"}, "notes_on_the_results": {"notes": ["HSE06 with spin–orbit coupling wasn't run, since so plain a metal would have no gap with it either."]}, "run_times": {"this_property": ["HSE06 single point with band energies (10 atoms, 72 k-points, bands at 6 k-points): 40 s on 16 vCPUs (AMD EPYC)."]}}